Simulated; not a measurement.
{"formula": "C10H7BrN2O2", "space_group": "P-1", "property": "Bader charges", "method": {"name": "r²SCAN+rVV10, with Bader's analysis of the density", "program": "our DFT code", "known_error": "In our tests on over 100 crystals, our DFT code's and VASP's mean charges of an element differed by 0.01 e in the median, and by about 0.3 e at most, in perchlorates, where our DFT code's match a calculation with all the electrons."}, "notes": ["Sites are numbered by element in the order of the structure's list, and are given only where an element's atoms differ by 0.05 e or more.", "A Bader charge is not an oxidation state: in a salt it's usually smaller, and in an alloy it also counts how the atoms share the space.", "Our own script averages the atoms' charges, and gives any maximum of the density on a bond between two like atoms of a non-metal or metalloid to those atoms."], "caution": "The crystal's structure or ground state is in some doubt; see the notes after the results.", "values": {"mean_charges_e": {"C": 0.3, "H": 0.15, "O": -1.18, "N": -0.78, "Br": -0.11}, "charges_of_unlike_sites_e": {"C1": 0.01, "C2": 0.01, "C3": 0.4, "C4": 1.18, "C5": -0.01, "C6": -0.01, "C7": -0.12, "C8": 0.0, "C9": 1.5, "C10": 0.01, "H1": 0.07, "H2": 0.09, "H3": 0.13, "H4": 0.51, "H5": 0.1, "H6": 0.09, "H7": 0.09, "O1": -1.13, "O2": -1.24, "N1": -0.75, "N2": -0.81}, "mean_basin_volumes_Å3": {"C": 9.7, "H": 5.7, "O": 16.5, "N": 13.5, "Br": 36.0}}, "structure": {"cell": {"a": 5.851, "b": 7.409, "c": 11.299, "alpha": 76.85, "beta": 77.7, "gamma": 86.46}, "sites": [["C", "2i", 0.0237, 0.4482, 0.3583], ["C", "2i", 0.024, 0.9485, 0.7349], ["C", "2i", 0.0455, 0.6184, 0.1476], ["C", "2i", 0.0638, 0.1177, 0.1358], ["C", "2i", 0.0822, 0.4402, 0.7312], ["C", "2i", 0.1479, 0.9485, 0.3128], ["C", "2i", 0.2569, 0.396, 0.327], ["C", "2i", 0.2793, 0.5631, 0.1169], ["C", "2i", 0.349, 0.9491, 0.2129], ["C", "2i", 0.3852, 0.4505, 0.2066], ["H", "2i", 0.0763, 0.5968, 0.5483], ["H", "2i", 0.1457, 0.8764, 0.4073], ["H", "2i", 0.1987, 0.9187, 0.6885], ["H", "2i", 0.2262, 0.2125, 0.9093], ["H", "2i", 0.2623, 0.3953, 0.7068], ["H", "2i", 0.3778, 0.6129, 0.0237], ["H", "2i", 0.4335, 0.5929, 0.8172], ["O", "2i", 0.29, 0.054, 0.1039], ["O", "2i", 0.4581, 0.1215, 0.7888], ["N", "2i", 0.0446, 0.778, 0.9431], ["N", "2i", 0.0661, 0.2694, 0.9397], ["Br", "2i", 0.4003, 0.2461, 0.4527]], "relaxed_in": "r²SCAN+rVV10", "starting_structure": "a measured one from the Crystallography Open Database"}, "ground_state": {"method": "r²SCAN+rVV10", "program": "our DFT code", "energy_above_hull_meV_per_atom": 346, "magnetic_order": "none"}, "notes_on_the_results": {"notes": ["The remaining notes are on the crystal's structure and ground state.", "In our tests on crystals of molecules, so narrow a gap in r²SCAN+rVV10 was typically 25 to 40% narrower than HSE06's, which may itself be too narrow."]}, "run_times": {"this_property": ["Our DFT code, r²SCAN+rVV10 single point with Bader charges (44 atoms, 96 k-points): 19 s on 16 vCPUs (AMD EPYC)."]}}